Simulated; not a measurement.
{"formula": "Y4IrAg3", "space_group": "P4/mmm", "property": "Bader charges", "method": {"name": "r²SCAN, with Bader's analysis of the density", "program": "our DFT code", "known_error": "In our tests on over 100 crystals, our DFT code's and VASP's mean charges of an element differed by 0.01 e in the median, and by about 0.3 e at most, in perchlorates, where our DFT code's match a calculation with all the electrons."}, "notes": ["Sites are numbered by element in the order of the structure's list, and are given only where an element's atoms differ by 0.05 e or more.", "A Bader charge is not an oxidation state: in a salt it's usually smaller, and in an alloy it also counts how the atoms share the space.", "Our own script averages the atoms' charges, and gives any maximum of the density on a bond between two like atoms of a non-metal or metalloid to those atoms.", "Electrons between the atoms, as in an electride, count as an atom's unless the density has a maximum there.", "The values leave out spin–orbit coupling."], "structure": {"cell": {"a": 3.539, "c": 14.541}, "sites": [["Y", "2g", 0, 0, 0.1122], ["Y", "2g", 0, 0, 0.3716], ["Ir", "1c", 0.5, 0.5, 0], ["Ag", "1d", 0.5, 0.5, 0.5], ["Ag", "2h", 0.5, 0.5, 0.2449]], "relaxed_in": "r²SCAN", "starting_structure": "a calculated one from the Alexandria database"}, "values": {"mean_charges_e": {"Y": 1.62, "Ir": -2.05, "Ag": -1.48}, "charges_of_unlike_sites_e": {"Y1": 1.66, "Y2": 1.58, "Ag1": -1.57, "Ag2": -1.43}, "mean_basin_volumes_Å3": {"Y": 16.2, "Ir": 29.5, "Ag": 29.3}}, "ground_state": {"method": "r²SCAN", "program": "our DFT code", "energy_above_hull_meV_per_atom": 27, "magnetic_order": "none"}, "notes_on_the_results": {"notes": ["The remaining notes are on the crystal's structure and ground state.", "The crystal lies 27 meV per atom above another structure of this formula, one built by analogy with a form of Y₄Ag₃In, in space group R-3m."]}, "run_times": {"this_property": ["Our DFT code, r²SCAN single point with Bader charges (8 atoms, 484 k-points): 17 s on 4 vCPUs (AMD EPYC)."]}}